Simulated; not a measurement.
{"formula": "Y4Bi2N", "space_group": "I4/mmm", "property": "electric field gradients and quadrupole couplings", "method": {"name": "r²SCAN+rVV10", "program": "dft", "known_error": "In our tests on 74 crystals, none a known magnet or with a U, 83 quadrupole couplings lay typically 10% from the measured ones, but small ones can be far off, and in four salts with nearly degenerate d orbitals Fe's Mössbauer splittings were mostly 1.6 to 3 times too large."}, "notes": ["The gradients are for atoms at rest. Vzz is the tensor's principal value of largest size. A coupling is the size of eQVzz/h, for the isotope's tabulated quadrupole moment Q (Stone, IAEA, INDC(NDS)-0833, 2021, and for Bi arXiv:2503.19488). A site's number counts its element's sites in the structure's order. The gradients are calculated with harder PAW data than usual, which can change the gradients at elements other than Bi by about a tenth.", "Spin–orbit coupling is left out, which can move the gradients at and beside Bi. In our tests it moved some heavy elements' by next to nothing, and Bi's in Bi₂Se₃ by over half.", "The gradients are those of the magnetic state, whose order, uneven filling of the orbitals or slight distortion can give a site a gradient or an asymmetry that the structure's symmetry forbids. Where it makes a site's atoms differ, the largest is given. An NQR line leaves out the hyperfine field of that order, which would split it."], "caution": "Some of these results are doubtful; see the notes after them.", "values": {"sites": {"Y1": {"Vzz_1e21_V_per_m2": -21.2, "asymmetry": 0.24}, "Y2": {"Vzz_1e21_V_per_m2": -6.79, "asymmetry": 0.0}, "Bi": {"Vzz_1e21_V_per_m2": -7.86, "asymmetry": 0.0, "Vzz_axis": "along c (towards a neighbouring Y)", "isotope": "209Bi", "quadrupole_coupling_size_MHz": 80.2, "highest_NQR_line_MHz": 13.4}, "N": {"Vzz_1e21_V_per_m2": 3.78, "asymmetry": 0.0, "isotope": "14N", "quadrupole_coupling_size_MHz": 1.87, "highest_NQR_line_MHz": 1.4}}}, "structure": {"cell": {"a": 4.664, "c": 16.217}, "sites": [["Y", "4c", 0, 0.5, 0], ["Y", "4e", 0, 0, 0.1603], ["Bi", "4e", 0, 0, 0.3554], ["N", "2a", 0, 0, 0]], "relaxed_in": "r²SCAN+rVV10", "starting_structure": "a calculated one from the Alexandria database"}, "ground_state": {"method": "r²SCAN+rVV10", "program": "dft", "energy_above_hull_meV_per_atom": 103, "magnetic_order": "ferromagnetic", "kind_of_order_is_decided_in_this_method": false}, "notes_on_the_results": {"notes": ["By Löwdin's projections, Bi's p orbital along the axis of Vzz holds 1.31 electrons, and the two across it 1.29 each on average. These counts move charge from anions to cations, so they compare only between sites with like neighbours, and to about 0.03 electron. In our tests an imbalance of under 0.2 electron followed the gradient poorly.", "At Y1, Y2 and N, a coarser mesh of k-points may change the gradient by up to a quarter, or by 0.04 × 10²¹ V/m² where it is small.", "The remaining notes are on the crystal's structure and ground state.", "The magnetic order is undecided, since the lowest states are too close to rank with confidence. DFT often gives a metal weak moments that the real one lacks, so this one's may not be real."]}, "run_times": {"this_property": ["r²SCAN+rVV10 single point with electric field gradients, 2 runs (7 atoms, spin-polarised, 800 eV cutoff): 63 s (1,125 k-points) and 2.9 min (2,352 k-points) on 16 vCPUs.", "r²SCAN+rVV10 single point (7 atoms, 512 k-points, spin-polarised): 25 s on 16 vCPUs (AMD EPYC).", "Together these used 70 vCPU-minutes."]}}